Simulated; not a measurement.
{"formula": "Ag2WO4", "space_group": "Pnnm", "property": "Bader charges", "method": {"name": "r²SCAN, with Bader's analysis of the density", "program": "our DFT code", "known_error": "In our tests on over 100 crystals, our DFT code's and VASP's mean charges of an element differed by 0.01 e in the median, and by about 0.3 e at most, in perchlorates, where our DFT code's match a calculation with all the electrons."}, "notes": ["Sites are numbered by element in the order of the structure's list, and are given only where an element's atoms differ by 0.05 e or more.", "A Bader charge is not an oxidation state: in a salt it's usually smaller, and in an alloy it also counts how the atoms share the space.", "Our own script averages the atoms' charges, and gives any maximum of the density on a bond between two like atoms of a non-metal or metalloid to those atoms.", "The values leave out spin–orbit coupling.", "The remaining notes are on the crystal's structure and ground state.", "r²SCAN puts Cu's and Ag's filled d levels too high, so such a compound's gap is typically 0.8 to 1.5 eV too narrow, and can close."], "values": {"mean_charges_e": {"Ag": 0.7, "W": 3.05, "O": -1.11}, "charges_of_unlike_sites_e": {"Ag1": 0.62, "Ag2": 0.72, "Ag3": 0.73, "Ag4": 0.7, "O1": -1.06, "O2": -1.25, "O3": -1.18, "O4": -1.05, "O5": -1.06}, "mean_basin_volumes_Å3": {"Ag": 18.1, "W": 9.1, "O": 12.4}}, "structure": {"cell": {"a": 6.169, "b": 10.135, "c": 12.126}, "sites": [["Ag", "2a", 0, 0, 0], ["Ag", "2c", 0, 0.5, 0], ["Ag", "4e", 0, 0, 0.2818], ["Ag", "8h", 0.0118, 0.2456, 0.1489], ["W", "4f", 0, 0.5, 0.3558], ["W", "4g", 0.4858, 0.7262, 0], ["O", "4g", 0.296, 0.3896, 0], ["O", "4g", 0.3391, 0.916, 0], ["O", "8h", 0.1655, 0.6535, 0.3896], ["O", "8h", 0.1857, 0.4227, 0.2637], ["O", "8h", 0.1822, 0.1748, 0.3867]], "relaxed_in": "r²SCAN", "starting_structure": "a calculated one from the Materials Cloud three-dimensional crystals database, as copied in the data set Massive Atomic Diversity"}, "ground_state": {"method": "r²SCAN", "program": "our DFT code", "energy_above_hull_meV_per_atom": 0, "magnetic_order": "none"}, "run_times": {"this_property": ["Our DFT code, r²SCAN single point with Bader charges (56 atoms, 48 k-points): 42 s on 16 vCPUs (AMD EPYC)."]}}